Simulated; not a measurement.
{"formula": "HgGa2S4", "space_group": "I-4", "property": "relaxed structure and ground state", "method": {"name": "rVV10", "program": "VASP 6.6.1", "in_general": "The crystal is relaxed with density functional theory in VASP, a plane-wave PAW code, using rVV10, a nonlocal van der Waals functional, with spin. DFT starts from a learned potential's guess (PET-MAD or PET-OMat) where that lies near the starting structure, and from the starting structure too where the guess goes far. A few collinear magnetic orders are tried wherever a moment survives, and the relaxation keeps the starting symmetry unless such an order lowers it. All this is at 0 K, for perfectly ordered crystals, without zero-point energy, spin–orbit coupling or a Hubbard U. VASP gives the energies, forces and stresses, and our own optimiser moves the atoms and the cell, with the stress corrected for the finite cutoff."}, "values": {"volume_Å3_per_atom": 23.35, "density_g_per_cm3": 4.76, "formation_energy_eV_per_atom": -0.56, "band_gap_eV": 1.35, "least_direct_gap_eV": 1.35, "magnetic_order": "none"}, "structure": {"cell": {"a": 5.613, "c": 10.377}, "sites": [["Hg", "2a", 0, 0, 0], ["Ga", "2b", 0, 0, 0.5], ["Ga", "2c", 0, 0.5, 0.25], ["S", "8g", 0.2238, 0.2334, 0.6399]], "relaxed_in": "rVV10", "starting_structure": "a measured one from the Crystallography Open Database", "before_relaxation": {"space_group": "I-4", "cell": {"a": 5.511, "c": 10.239}, "sites": [["Hg", "2a", 0, 0, 0], ["Ga", "2b", 0, 0, 0.5], ["Ga", "2c", 0, 0.5, 0.25], ["S", "8g", 0.2282, 0.2325, 0.6374]]}}, "measured": ["Measured at an unlisted temperature: a = 5.511 Å and c = 10.239 Å (Schwer and Krämer, Zeitschrift für Kristallographie 190, 103, 1990; COD 8104319). The relaxed volume is 5.1% larger. In the measured cell, the relaxed fractional coordinates put every atom within 0.04 Å of its measured place."], "notes_on_the_results": {"notes": ["Relaxed HgGa₂S₄: space group I-4, 7 atoms in the primitive cell, 23.35 Å³ per atom, 4.76 g/cm³", "Neighbours: Hg has 4 S at 2.60 Å [HgS₄ tetrahedron]. Ga1 has 4 S at 2.32 Å [GaS₄ tetrahedron, angles 103 to 113°]. Ga2 has 4 S at 2.33 Å [GaS₄ tetrahedron, angles 104 to 121°]. S has 2 Ga at 2.32 and 2.33 Å (110° apart) and 1 Hg at 2.60 Å. The shortest Hg–Ga distance is 3.82 Å and Ga–Ga 3.82 Å.", "Formation energy: −0.560 eV per atom, from bcc Hg (space group Im-3m; rVV10 puts this form 18 meV per atom lower than α-Hg), α-Ga (space group Cmce) and orthorhombic S₈ (space group Fddd).", "Magnetism: no moments survive from a start with parallel spins.", "Band gap (rVV10): 1.35 eV, direct, at Γ."]}, "run_times": {"this_calculation": ["VASP, rVV10 single point, 2 runs (7 atoms): 21 s (32 k-points, spin-polarised, light settings) and 55 s (128 k-points) on 16 vCPUs (AMD EPYC).", "The learned potential PET-OMat, finite-difference Hessian to precondition DFT's relaxation (7 atoms): 12 s on 4 vCPUs (Intel Xeon).", "VASP, rVV10 relaxation (7 atoms, 32 k-points, 3 steps): 79 s on 16 vCPUs (Intel Xeon).", "VASP, rVV10 single point with band energies (7 atoms, 4×4×4 k-mesh, bands at 83 k-points): 47 s on 16 vCPUs (AMD EPYC).", "Together these used 55 vCPU-minutes."]}}